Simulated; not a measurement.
{"material": "AlN with Mg on 4.17% of the cation sites and Hf on 4.17% of the cation sites, stress-free", "series": ["AlN with 2 Mg on cation sites and 2 X on cation sites, in a cell of 48 formula units, stress-free: the element X changes", "Wurtzites with 2 Mg on cation sites and 2 Hf on cation sites, in a cell of 48 formula units, stress-free: the host changes", "AlN with 2 X on cation sites and 2 Hf on cation sites, in a cell of 48 formula units, stress-free: the element X changes", "AlN with n Mg on cation sites and n Hf on cation sites, in a cell of 48 formula units, stress-free: the number n changes"], "method": "Plane-wave PAW DFT in our DFT code, with static nuclei, in a neutral periodic cell of 48 formula units, Al44Mg2Hf2N48. Structures were searched with the learned potential PET-MAD, which also proposed the steps, and relaxed on r²SCAN+rVV10's forces at the k-point (¼, ¼, ¼). Values in r²SCAN, PBEsol and LDA are each relaxed again in that functional, on its own lattice, and HSE06's are single points on the r²SCAN+rVV10 structures. Energies, gaps and charges are taken on four k-points that include Γ, after a search for lower electronic states, which also tries spin in the main method, and in the others if the gap is narrow. A gap is between the last filled and the first empty level there, a defect's included. The smooth cutoff is centred at 570 eV, or 510 eV in HSE06. The cell's size and c/a are free, and it keeps its hexagonal or cubic shape. The cations are in one fixed quasi-random arrangement. Coordinations are Hoppe's effective ones, with their weighted bond lengths. The layered structure is the wurtzite's own cell, relaxed with each column's mean buckling held at zero, so it needn't be a minimum. Rock salt and zinc blende have a quasi-random arrangement of their own. Two cells' levels are lined up by the mean electrostatic potential at their N atoms. There is no vibrational, surface or interface energy.", "known_errors": ["The checks against measurements give mean differences, for r²SCAN+rVV10 unless another method is named. Our marks were set beforehand. A value's is in brackets, and changes between compositions or stresses have to be within 50% of their size, with 80% going the right way.", "The lattice constant a, against AlScN and GaScN films: 0.8% off on 13 values (mark 1%); the changes are 31% off; 9 of 9 go the right way. This met our marks.", "The ratio c/a, against AlScN, AlBN, GaScN and ZnMgO films: 0.9% off on 20 values (mark 1.5%); the changes are 33% off; 12 of 12 go the right way. This met our marks.", "The HSE06 gap, against AlScN, AlBN, AlYN and ZnMgO films: 12% off on 13 values (mark 10%); the changes are 39% off; 7 of 8 go the right way. This missed our marks.", "The dopant's share past which rock salt is lower than wurtzite, against where it first appears in films: 33% off on 4 values (mark 25%). This missed our marks. It's 49% against 35 to 40% in AlScN, 37% against 58% in ZnMgO, and 19% against 30% in AlCrN.", "Other dopants weren't checked, nor the effects of vacancies or strain.", "VASP's r²SCAN+rVV10 differs by 1% on 7 energies (of 339 meV per formula unit on average).", "In undoped crystals, on 33 energies (of 350 meV per formula unit on average), the differences from the RPA are 3% for r²SCAN+rVV10, 5% for r²SCAN, 9% for PBEsol, 6% for LDA and 4% for HSE06.", "A doped cell's stress-free phases are searched twice, the second time harder. So a lower form may remain.", "Another quasi-random arrangement of the dopants changed 36 energies between phases by 5% on average, and 27 meV per formula unit at most."], "energy_over_the_wurtzite_phase_meV_per_formula_unit": {"layered hexagonal (held flat)": {"r²SCAN+rVV10": 181.0, "r²SCAN": 191.2, "PBEsol": 148.6, "LDA": 144.1, "HSE06": 179.5, "methods_agree_on_the_sign": "yes"}, "rock salt": {"r²SCAN+rVV10": 266.4, "r²SCAN": 308.7, "PBEsol": 178.0, "LDA": 163.2, "HSE06": 259.6, "methods_agree_on_the_sign": "yes"}, "zinc blende": {"r²SCAN+rVV10": 65.9, "r²SCAN": 66.0, "PBEsol": 61.1, "LDA": 62.2, "HSE06": 70.6, "methods_agree_on_the_sign": "yes"}}, "lowest_of_these": {"r²SCAN+rVV10": "wurtzite", "r²SCAN": "wurtzite", "PBEsol": "wurtzite", "LDA": "wurtzite", "HSE06": "wurtzite"}, "changes": {"from": "AlN, stress-free", "the layered hexagonal (held flat) phase's energy over the wurtzite phase's, in meV per formula unit": {"r²SCAN+rVV10": -36.4, "r²SCAN": -36.2, "PBEsol": -36.1, "LDA": -37.1, "HSE06": -36.4, "methods_agree_on_the_sign": "yes"}, "the rock salt phase's energy over the wurtzite phase's, in meV per formula unit": {"r²SCAN+rVV10": -34.5, "r²SCAN": -33.5, "PBEsol": -30.7, "LDA": -30.8, "HSE06": -30.8, "methods_agree_on_the_sign": "yes"}, "the zinc blende phase's energy over the wurtzite phase's, in meV per formula unit": {"r²SCAN+rVV10": 18.0, "r²SCAN": 17.7, "PBEsol": 16.6, "LDA": 17.1, "HSE06": 18.3, "methods_agree_on_the_sign": "yes"}, "the wurtzite phase's gap, in eV": {"r²SCAN+rVV10": -0.44, "r²SCAN": -0.44, "PBEsol": -0.38, "LDA": -0.5, "HSE06": -0.44, "methods_agree_on_the_sign": "yes"}, "the wurtzite phase's last filled and first empty levels, in eV": {"HSE06": [0.19, -0.24]}}, "phases": {"wurtzite": {"search": "PET-MAD relaxed 51 starts, of which 51 kept this phase, and r²SCAN+rVV10 refined 2.", "r²SCAN+rVV10": {"a_A": 3.136, "c_A": 4.991, "c_over_a": 1.592, "mean_u": 0.3834, "least_and_most_buckling_of_a_column_A": [0.49, 0.61], "volume_per_cation_site_A3": 21.25, "by_element": {"Al": {"coordination": 4.0, "bond_A": 1.893, "bader_charge_e": 2.5}, "Mg": {"coordination": 4.0, "bond_A": 2.041, "bader_charge_e": 1.69}, "Hf": {"coordination": 4.0, "bond_A": 2.03, "bader_charge_e": 2.34}, "N": {"coordination": 3.9, "bond_A": 1.901, "bader_charge_e": -2.46}}}, "r²SCAN": {"a_A": 3.139, "c_A": 4.998}, "PBEsol": {"a_A": 3.145, "c_A": 4.999}, "LDA": {"a_A": 3.12, "c_A": 4.958}, "gap_eV": {"r²SCAN+rVV10": 4.45, "r²SCAN": 4.46, "PBEsol": 3.73, "LDA": 3.92, "HSE06": 5.19}}, "layered hexagonal (held flat)": {"r²SCAN+rVV10": {"a_A": 3.32, "c_A": 4.171, "c_over_a": 1.256, "mean_u": 0.5, "least_and_most_buckling_of_a_column_A": [0.0, 0.0], "volume_per_cation_site_A3": 19.91, "by_element": {"Al": {"coordination": 4.7, "bond_A": 1.95, "bader_charge_e": 2.53}, "Mg": {"coordination": 4.9, "bond_A": 2.074, "bader_charge_e": 1.71}, "Hf": {"coordination": 4.9, "bond_A": 2.072, "bader_charge_e": 2.36}, "N": {"coordination": 4.6, "bond_A": 1.958, "bader_charge_e": -2.48}}}, "r²SCAN": {"a_A": 3.323, "c_A": 4.178}, "PBEsol": {"a_A": 3.331, "c_A": 4.176}, "LDA": {"a_A": 3.306, "c_A": 4.136}, "gap_eV": {"r²SCAN+rVV10": 3.53, "r²SCAN": 3.55, "PBEsol": 3.0, "LDA": 3.03, "HSE06": 4.33}, "last_filled_and_first_empty_levels'_shifts_from_the_wurtzite_phase_eV": {"HSE06": [1.05, 0.19]}}, "rock salt": {"search": "PET-MAD relaxed 51 starts, of which 51 kept this phase, and r²SCAN+rVV10 refined 2.", "r²SCAN+rVV10": {"a_A": 4.077, "volume_per_cation_site_A3": 16.94, "by_element": {"Al": {"coordination": 5.9, "bond_A": 2.027, "bader_charge_e": 2.54}, "Hf": {"coordination": 6.0, "bond_A": 2.121, "bader_charge_e": 2.41}, "Mg": {"coordination": 6.0, "bond_A": 2.12, "bader_charge_e": 1.71}, "N": {"coordination": 5.9, "bond_A": 2.034, "bader_charge_e": -2.5}}}, "r²SCAN": {"a_A": 4.082}, "PBEsol": {"a_A": 4.087}, "LDA": {"a_A": 4.052}, "gap_eV": {"r²SCAN+rVV10": 3.47, "r²SCAN": 3.5, "PBEsol": 2.9, "LDA": 2.87, "HSE06": 4.24}, "last_filled_and_first_empty_levels'_shifts_from_the_wurtzite_phase_eV": {"HSE06": [0.76, -0.2]}}, "zinc blende": {"search": "PET-MAD relaxed 51 starts, of which 51 kept this phase, and r²SCAN+rVV10 refined 2.", "r²SCAN+rVV10": {"a_A": 4.403, "volume_per_cation_site_A3": 21.33, "by_element": {"Al": {"coordination": 4.0, "bond_A": 1.894, "bader_charge_e": 2.49}, "Hf": {"coordination": 4.0, "bond_A": 2.026, "bader_charge_e": 2.3}, "Mg": {"coordination": 3.9, "bond_A": 2.034, "bader_charge_e": 1.69}, "N": {"coordination": 3.9, "bond_A": 1.902, "bader_charge_e": -2.45}}}, "r²SCAN": {"a_A": 4.408}, "PBEsol": {"a_A": 4.413}, "LDA": {"a_A": 4.378}, "gap_eV": {"r²SCAN+rVV10": 2.77, "r²SCAN": 2.81, "PBEsol": 2.2, "LDA": 2.22, "HSE06": 3.45}, "last_filled_and_first_empty_levels'_shifts_from_the_wurtzite_phase_eV": {"HSE06": [0.54, -1.2]}}}, "r²SCAN+rVV10_structure_of_the_wurtzite_phase": {"cell_A": [[9.407, 0.0, 0.0], [0.0, 10.862, 0.0], [0.0, 0.0, 9.981]], "fractional_positions": {"Al": "0.0002 0.0014 0.9996; 0.1666 0.2494 0.9989; 0.0011 0.1663 0.2501; 0.1611 0.4141 0.2458; 0.9994 0.9993 0.5004; 0.1641 0.2465 0.5007; 0.0000 0.1668 0.7496; 0.1639 0.4160 0.7535; 0.9988 0.5002 0.9994; 0.1650 0.7509 0.9996; 0.0046 0.6666 0.2517; 0.1645 0.9180 0.2503; 0.9941 0.4991 0.5029; 0.1619 0.7560 0.5016; 0.0006 0.6660 0.7500; 0.1664 0.9182 0.7520; 0.3323 0.0010 0.9986; 0.4998 0.2484 0.0005; 0.3316 0.1681 0.2505; 0.5026 0.4084 0.2444; 0.5028 0.2436 0.5007; 0.3343 0.1640 0.7501; 0.3335 0.4997 0.0038; 0.4965 0.7528 0.9942; 0.3279 0.6722 0.2470; 0.4983 0.9225 0.2508; 0.5018 0.7570 0.5056; 0.3302 0.6694 0.7525; 0.4989 0.9194 0.7514; 0.6674 0.0005 0.9993; 0.8336 0.2485 0.9992; 0.6680 0.1645 0.2499; 0.8371 0.4109 0.2510; 0.6687 0.9986 0.5004; 0.8334 0.2477 0.5006; 0.6659 0.1646 0.7490; 0.8343 0.4158 0.7507; 0.6670 0.4955 0.9960; 0.8379 0.7530 0.9950; 0.8371 0.9223 0.2513; 0.6741 0.4969 0.5068; 0.8364 0.7523 0.5051; 0.6687 0.6669 0.7521; 0.8344 0.9185 0.7503", "Mg": "0.3326 0.0017 0.4986; 0.5012 0.4134 0.7531", "Hf": "0.3328 0.4989 0.4915; 0.6668 0.6681 0.2444", "N": "0.0005 0.0027 0.1893; 0.1650 0.2503 0.1886; 0.9986 0.1650 0.4410; 0.1509 0.4118 0.4360; 0.9999 0.0009 0.6916; 0.1664 0.2508 0.6920; 0.0001 0.1670 0.9401; 0.1664 0.4175 0.9447; 0.9978 0.5013 0.1903; 0.1646 0.7507 0.1894; 0.9988 0.6645 0.4428; 0.1538 0.9132 0.4362; 0.9999 0.4994 0.6927; 0.1648 0.7517 0.6921; 0.0004 0.6659 0.9403; 0.1648 0.9162 0.9436; 0.3312 0.0016 0.1917; 0.5010 0.2444 0.1908; 0.3320 0.1812 0.4363; 0.5163 0.4111 0.4373; 0.3316 0.9981 0.7039; 0.5004 0.2376 0.6873; 0.3327 0.1677 0.9424; 0.4981 0.4162 0.9577; 0.3329 0.5009 0.2023; 0.4883 0.7567 0.1847; 0.3336 0.6804 0.4379; 0.5128 0.9129 0.4366; 0.3214 0.5061 0.6921; 0.4999 0.7499 0.6958; 0.3315 0.6663 0.9431; 0.5010 0.9180 0.9424; 0.6684 0.9988 0.1897; 0.8346 0.2476 0.1905; 0.6699 0.1637 0.4397; 0.8342 0.4143 0.4407; 0.6683 0.9978 0.6916; 0.8333 0.2495 0.6912; 0.6672 0.1664 0.9408; 0.8346 0.4152 0.9413; 0.6703 0.4892 0.1883; 0.8461 0.7569 0.1872; 0.6676 0.6656 0.4493; 0.8341 0.9155 0.4414; 0.6781 0.5054 0.6923; 0.8349 0.7517 0.6947; 0.6675 0.6670 0.9489; 0.8341 0.9181 0.9406"}}, "run_times": ["one phase's search with PET-MAD, and its r²SCAN+rVV10 relaxations in our DFT code, 6 runs (96 atoms): 129 to 184 s each on 8 vCPUs (AMD EPYC).", "one route's r²SCAN+rVV10 relaxations and elastic bands in our DFT code, with starts and steps from PET-MAD (96 atoms): 620 s on 8 vCPUs (AMD EPYC).", "r²SCAN+rVV10 single points in our DFT code, with a search for lower electronic states and Bader charges (96 atoms): 439 s on 16 vCPUs (AMD EPYC).", "the phases, bands and saddle relaxed again in r²SCAN, in our DFT code, with steps from PET-MAD (96 atoms): 519 s on 8 vCPUs (AMD EPYC).", "r²SCAN single points in our DFT code, with a search for lower electronic states (96 atoms): 121 s on 16 vCPUs (AMD EPYC).", "the phases, bands and saddle relaxed again in PBEsol, in our DFT code, with steps from PET-MAD (96 atoms): 296 s on 8 vCPUs (AMD EPYC).", "PBEsol single points in our DFT code, with a search for lower electronic states (96 atoms): 41 s on 16 vCPUs (AMD EPYC).", "the phases, bands and saddle relaxed again in LDA, in our DFT code, with steps from PET-MAD (96 atoms): 385 s on 8 vCPUs (AMD EPYC).", "LDA single points in our DFT code, with a search for lower electronic states (96 atoms): 38 s on 16 vCPUs (AMD EPYC).", "HSE06 single points in our DFT code, with a search for lower electronic states (96 atoms): 30 s on one H200."]}